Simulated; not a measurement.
{"material": "amorphous Zn₆₇Ga₁₇Hf₁₆ oxide", "family": "amorphous oxide semiconductors", "design": {"base": "Zn", "second": "Ga", "second_percent": 17, "third": "Hf", "third_percent": 16, "fourth": null, "fourth_percent": 0}, "nominal_atomic_percent": {"Ga": 7.57, "Hf": 7.13, "O": 55.46, "Zn": 29.84}, "method": "One cell of this glass, which learned potentials quenched from the melt and DFT then relaxed. One cell's values scatter about the glass's. Springs kept the hot anions from pairing. So fast a quench leaves more disorder than a real glass has, and the composition may really crystallise or unmix. VASP then calculated the cells in r²SCAN+rVV10 at one k-point, without spin. A cell counts as relaxed if no force is over 0.15 eV/Å. A learned potential proposes how the ions follow a strain or a field, and directions in which it slides are pinned. That can leave one cell's modulus a fifth too high. The moduli are Voigt's averages, an upper bound. Neighbours are counted within 1.32 times the cation's usual distance to its three nearest anions, and their means are over the cations. The mean bond length averages each kind of bond's median. The formation energy is from the elements' crystals and molecules, whose runs had their own cutoff and k-meshes, with no correction. The electrons' responses are plain r²SCAN's. The spectrum is of independent electrons on a finer mesh, with the empty bands raised by HSE06's shift. Tauc's line is fitted where α is 30,000 to 200,000 per cm, and no gap is given where it ends well below the cells' lowest transitions. The index is at 633 nm, from ε∞ in a finite field, with that spectrum's dispersion.", "check_against_measurements": {"summary": "Against measurements on dense films and bulk glasses of oxides and oxynitrides, this method's mean error, and its root-mean-square error in a change, were: density 1% low and 5% (45 cases); Young's modulus 18% low and 21% (29 cases); index 1% high and 3% (34 cases); dielectric constant κ 3% low and 37% (76 cases); Tauc gap 13% low and 23% (31 cases, and 1 with no value). Over amorphous materials of all sorts, they were 1% high and 2% for 50 bond lengths, and 1% high and 13% for 53 coordination numbers. No formation energy or thermal conductivity was compared.", "properties": {"density": {"bar": "met", "least_change_taken_as_resolved": "12%"}, "Young's modulus": {"bar": "missed, with an error in a change of 21% (23% among films), against a bar of 11% and 64% for predicting no change", "least_change_taken_as_resolved": "26%"}, "refractive index": {"bar": "missed, with an error in a change of 4.1% among films, against a bar of 3.5% and 19% for predicting no change", "least_change_taken_as_resolved": "7%"}, "dielectric constant κ": {"bar": "missed, with an error in a change of 37% (45% among films), against a bar of 15% and 90% for predicting no change", "least_change_taken_as_resolved": "57%"}, "mean bond length": {"bar": "missed, with an error in a change of 2.7% among films, against a bar of 2% and 22% for predicting no change", "least_change_taken_as_resolved": "4%"}, "mean coordination number": {"bar": "missed, with an error in a change of 13% (15% among films), against a bar of 10% and 69% for predicting no change", "least_change_taken_as_resolved": "17%"}}}, "atoms_in_the_cell": {"Ga": 8, "Hf": 7, "O": 56, "Zn": 30}, "density_g_per_cm3": 6.31, "youngs_modulus_gpa": 99.101, "mean_coordination": 4.556, "mean_bond_length_angstrom": 1.996, "formation_energy_ev_per_atom": -2.075, "bulk_modulus_gpa": 95.472, "shear_modulus_gpa": 37.34, "failures": [], "structure_from_the_learned_potential": {"cubic_cell_side_angstrom": 10.802, "positions_angstrom": {"Ga": [[3.053, 8.671, 10.327], [10.153, 4.074, 0.321], [7.125, 1.984, 6.708], [10.769, 4.49, 3.108], [9.538, 1.614, 2.369], [2.327, 10.686, 8.426], [0.991, 7.439, 3.816], [8.672, 6.896, 4.245]], "Hf": [[5.207, 5.68, 10.251], [0.485, 0.898, 10.524], [4.38, 7.379, 5.223], [5.877, 1.909, 3.37], [9.789, 4.495, 7.98], [8.677, 10.692, 8.812], [2.02, 2.06, 3.2]], "O": [[1.863, 7.245, 9.99], [10.674, 3.37, 6.557], [1.535, 9.088, 7.771], [2.117, 0.779, 6.72], [3.964, 10.011, 8.986], [6.871, 6.678, 10.752], [4.083, 5.924, 1.208], [8.753, 6.29, 7.924], [7.755, 5.684, 5.222], [9.788, 10.633, 2.76], [8.035, 3.315, 7.644], [10.312, 1.074, 8.639], [0.414, 4.084, 9.432], [3.117, 3.306, 2.027], [3.415, 9.099, 1.344], [8.683, 8.338, 5.511], [2.761, 6.987, 3.885], [1.554, 1.037, 1.501], [10.063, 2.241, 0.653], [6.591, 9.705, 1.017], [5.723, 5.319, 8.282], [0.435, 8.651, 5.076], [9.574, 10.434, 10.695], [5.983, 7.819, 6.551], [0.725, 5.03, 1.341], [3.579, 4.16, 10.057], [5.783, 3.917, 2.884], [10.438, 6.13, 3.992], [2.819, 3.702, 7.054], [4.595, 7.672, 9.814], [9.864, 7.644, 10.739], [10.776, 2.577, 3.354], [7.963, 0.34, 6.87], [3.963, 1.984, 4.353], [6.815, 9.522, 8.724], [0.436, 5.996, 7.093], [1.506, 9.9, 10.285], [8.801, 4.514, 9.941], [7.191, 1.262, 9.65], [6.184, 3.921, 0.102], [6.854, 2.549, 4.997], [9.515, 9.038, 8.107], [3.462, 6.845, 7.072], [0.719, 8.27, 2.162], [2.06, 1.522, 9.357], [8.494, 8.131, 2.876], [5.712, 10.639, 3.511], [7.7, 1.844, 2.246], [4.678, 5.249, 5.13], [1.743, 4.154, 4.087], [2.177, 0.078, 3.853], [5.175, 1.404, 1.359], [5.36, 1.643, 7.305], [9.158, 4.464, 1.999], [5.408, 7.774, 3.545], [3.728, 9.245, 5.705]], "Zn": [[4.784, 10.371, 1.568], [7.341, 4.059, 1.671], [1.814, 9.73, 5.85], [2.544, 4.82, 0.803], [7.383, 9.198, 6.717], [3.968, 7.443, 2.288], [7.102, 0.792, 0.696], [0.665, 6.917, 0.714], [6.746, 8.951, 2.867], [3.717, 4.582, 3.51], [5.599, 0.327, 8.683], [6.45, 4.501, 4.63], [10.023, 7.622, 6.836], [4.447, 2.921, 0.529], [2.188, 3.427, 8.91], [4.034, 10.622, 4.46], [9.536, 9.036, 1.385], [0.495, 1.736, 7.155], [1.337, 4.545, 5.956], [1.81, 7.063, 8.002], [7.03, 6.171, 7.058], [4.234, 4.995, 7.129], [0.128, 8.726, 9.416], [9.634, 9.546, 4.28], [4.637, 8.329, 7.93], [6.431, 8.502, 10.329], [1.677, 9.962, 2.169], [8.564, 6.519, 9.911], [3.698, 2.059, 6.38], [7.276, 3.265, 9.436]]}}, "structure_relaxed_by_dft": {"cubic_cell_side_angstrom": 10.707, "positions_angstrom": {"Ga": [[3.004, 8.596, 10.254], [10.009, 4.082, 0.32], [7.11, 1.948, 6.576], [10.677, 4.457, 3.101], [9.441, 1.628, 2.409], [2.307, 10.64, 8.428], [0.953, 7.397, 3.855], [8.563, 6.79, 4.18]], "Hf": [[5.116, 5.637, 10.191], [0.477, 0.926, 10.48], [4.375, 7.237, 5.211], [5.813, 1.877, 3.256], [9.708, 4.476, 7.868], [8.633, 10.655, 8.687], [2.026, 2.053, 3.204]], "O": [[1.86, 7.104, 9.988], [10.58, 3.378, 6.409], [1.623, 8.96, 7.786], [2.116, 0.769, 6.712], [3.958, 9.986, 8.984], [6.787, 6.607, 0.014], [4.019, 5.789, 1.318], [8.699, 6.278, 7.845], [7.719, 5.557, 5.192], [9.6, 10.545, 2.783], [7.984, 3.31, 7.493], [10.307, 1.091, 8.547], [0.387, 4.059, 9.341], [3.03, 3.181, 1.887], [3.371, 9.012, 1.363], [8.552, 8.242, 5.434], [2.731, 7.013, 3.919], [1.462, 0.975, 1.574], [9.984, 2.263, 0.696], [6.581, 9.621, 0.985], [5.734, 5.143, 8.261], [0.398, 8.601, 5.137], [9.424, 10.42, 10.616], [5.939, 7.691, 6.545], [0.683, 5.011, 1.341], [3.517, 4.183, 9.892], [5.68, 3.896, 2.838], [10.351, 6.063, 4.028], [2.778, 3.637, 6.957], [4.531, 7.598, 9.695], [9.751, 7.628, 10.629], [10.685, 2.564, 3.405], [7.98, 0.321, 6.717], [3.936, 1.962, 4.285], [6.789, 9.475, 8.631], [0.454, 5.94, 7.013], [1.458, 9.813, 10.226], [8.677, 4.492, 9.82], [7.146, 1.32, 9.488], [6.07, 3.876, 0.098], [6.859, 2.468, 4.855], [9.478, 9.007, 7.988], [3.434, 6.711, 7.039], [0.657, 8.214, 2.204], [2.132, 1.547, 9.426], [8.404, 7.991, 2.796], [5.677, 10.524, 3.47], [7.623, 1.882, 2.168], [4.646, 5.159, 5.094], [1.81, 4.157, 3.979], [2.177, 0.039, 3.914], [5.149, 1.367, 1.258], [5.348, 1.647, 7.205], [9.039, 4.475, 2.021], [5.398, 7.659, 3.537], [3.787, 9.153, 5.812]], "Zn": [[4.767, 10.257, 1.494], [7.246, 4.062, 1.619], [1.848, 9.626, 5.856], [2.454, 4.759, 0.725], [7.317, 9.076, 6.687], [3.924, 7.39, 2.301], [7.145, 0.779, 0.62], [0.6, 6.891, 0.767], [6.709, 8.879, 2.858], [3.77, 4.588, 3.281], [5.554, 0.378, 8.643], [6.402, 4.401, 4.593], [9.976, 7.583, 6.731], [4.337, 2.825, 0.398], [2.129, 3.389, 8.78], [4.047, 10.477, 4.476], [9.381, 8.998, 1.371], [0.474, 1.736, 6.974], [1.371, 4.556, 5.836], [1.813, 6.903, 8.016], [6.974, 6.056, 7.005], [4.228, 4.88, 7.099], [0.134, 8.635, 9.309], [9.504, 9.497, 4.31], [4.494, 8.358, 7.795], [6.38, 8.422, 10.199], [1.66, 9.855, 2.23], [8.457, 6.485, 9.819], [3.691, 2.032, 6.287], [7.084, 3.353, 9.231]]}}, "run_times": ["melt and quench on the learned potential PET-MAD-S 1.6 (with VASP's single points, to correct its pressure), 6 runs (99 to 101 atoms): 1,683 to 4,846 s each on 16 vCPUs (AMD EPYC, Intel Xeon).", "r²SCAN+rVV10 relaxation in VASP, 6 runs (99 to 101 atoms): 973 to 2,739 s each on 16 vCPUs (AMD EPYC, Intel Xeon).", "r²SCAN response to a field in VASP, 4 runs (99 to 101 atoms): 1,202 to 2,957 s each on 16 vCPUs (AMD EPYC, Intel Xeon).", "r²SCAN+rVV10 force constants in VASP, 4 runs (99 to 101 atoms): 1,227 to 2,035 s each on 16 vCPUs (AMD EPYC, Intel Xeon).", "r²SCAN+rVV10 elastic constants in VASP, 6 runs (99 to 101 atoms): 2,062 to 4,310 s each on 16 vCPUs (AMD EPYC).", "HSE06 levels in VASP, 4 runs (99 to 101 atoms): 191 to 473 s each on 16 vCPUs (AMD EPYC, Intel Xeon).", "r²SCAN optical spectrum in VASP, 4 runs (99 to 101 atoms): 1,919 to 3,731 s each on 16 vCPUs (AMD EPYC)."]}